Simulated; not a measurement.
{"reaction": "Ti(MeCp)(NEt2)3 → Ti(MeCp)(NEt2)2 + NEt2", "what": "Loss of NEt2 from tris(diethylamido)(methylcyclopentadienyl)titanium as a radical, in the gas", "ligands": {"MeCp": "methylcyclopentadienyl", "NEt2": "diethylamido"}, "about": "Each species is calculated as one uncharged molecule in vacuum, in its lowest form found, whatever its form in a real solid, liquid or vapour. Molecules are chosen to fill series, and some have never been made.", "series": ["Loss of NEt2 from M(MeCp)(NEt2)3 as a radical, in the gas", "Loss of X from Ti(MeCp)X3 as a radical, in the gas", "Loss of NEt2 from Ti(NEt2)3Z as a radical, in the gas"], "method": {"program": "The DFT code, in Gaussian basis sets, with all electrons and scalar relativity (X2C).", "structures": "Shapes, conformers and spins were searched with the learned potential OrbMol-v2. The lowest few of each spin were then relaxed in PBE0-D3(BJ), which also gave the harmonic vibrations. That used x2c-TZVPPall on C and H, and the energies' basis on other atoms.", "energies": "Single points on those structures, each with a search for lower electronic states, in x2c-TZVPPall (quadruple zeta from K on) with added diffuse functions, and with no counterpoise correction. Open shells are unrestricted, and so is a singlet where that lowers it. Each species has the spin that is lowest in ωB97M-V, which is the main method. ωB97M(2) is a double hybrid. Its second-order term can fail badly for a partly filled d shell, above all in the first row.", "thermal_terms": "An ideal gas at 1 bar, of rigid rotors with PBE0-D3(BJ)'s unscaled harmonic vibrations. The entropy of modes under about 100 cm⁻¹ is damped by Grimme's formula. Only one conformer counts, so entropies and free energies of floppy molecules are rough. All the methods share these terms, and the spin–orbit shift.", "charges_and_bond_orders": "Intrinsic charges and spin populations come from the DFT code's own form of intrinsic atomic orbitals, and bond orders are Wiberg–Mayer indices in similar orbitals.", "spin_orbit_coupling": "Only degenerate radicals' first-order lowering is counted, from their PBE0 orbitals, or for a free atom from the DFT code's built-in PBE atom."}, "check_against_measurements": "This reaction counts as unchecked, as the check had too few cases like it. On 30 measured transition metals' bond enthalpies (nearly all to F, Cl or methyl, and none of them to Zr or Hf), ωB97M-V is off by a mean of 18 kJ/mol (4.8%), and passes the marks that were set beforehand.", "check_of_the_search": "Of 139 random reactions that were searched again, with 2.5 times the effort and other random starts, 0 of 263 species and 2 of 32 saddles came out over 4 kJ/mol lower. The largest fall in a barrier was 41 kJ/mol (13%). The reaction enthalpies moved by a mean of 0.1 kJ/mol (0.04%). That leaves out 1 whose repeat hadn't ended.", "products_less_reactants": {"enthalpy_at_298_K_kJ_per_mol": {"ωB97M-V": 246.1, "PBE0-D3(BJ)": 242.6, "r²SCAN-D4": 255.9, "ωB97M(2)": 280.0}, "agreement": "The 4 values agree on its sign. They span 37 kJ/mol, or 15% of ωB97M-V's.", "its_parts_kJ_per_mol": {"ωB97M-V electronic energy": 262.6, "spin–orbit shift": 0.0, "PBE0-D3(BJ) zero-point energy": -20.3, "heating to 298 K": 3.9}, "PBE0-D3(BJ)_entropy_at_298_K_J_per_mol_K": 234, "ωB97M-V_Gibbs_energy_at_1_bar_kJ_per_mol": {"298 K": 176, "500 K": 130, "700 K": 85}, "D3(BJ)_dispersion's_part_of_PBE0's_value_kJ_per_mol": 47.8}, "the_broken_bond_in_PBE0-D3(BJ)": {"ligand": "NEt2", "distances_Å": {"Ti–N": 1.939}, "bond_order": 0.93, "relaxed_force_constant_N_per_m": 262, "ligand's_intrinsic_charge_e": -0.34, "ligand's_Bader_charge_e": -0.54, "electronic_energy_to_part_the_unrelaxed_fragments_kJ_per_mol": 336, "their_relaxation_afterwards_kJ_per_mol": {"the rest": -60, "the ligand": -17}}, "ceilings_on_the_rate": {"method": "A rough ceiling, as no path was searched: the equilibrium constant, times the rate at which the two products would rejoin if every collision of hard spheres 5 Å across did so, and at most kT/h. A barrier to rejoining, a change of spin or the need to line up makes the real rate lower, perhaps by powers of ten. It's the forward rate alone, in the high-pressure limit, so a small molecule at a reactor's pressure can be far slower, and a surface far faster. The rates aren't checked against measurements, and an error of 10 kJ/mol changes one 8-fold at 300 °C. The methods share their entropies, whose error can be tenfold too, and isn't in the spread.", "200 °C": {"log10_of_the_rate_per_s": {"ωB97M-V": -5.3, "PBE0-D3(BJ)": -5.0, "r²SCAN-D4": -6.4, "ωB97M(2)": -9.1}, "spread_across_methods_in_powers_of_ten": 4.1, "in_ωB97M-V": {"set_by": "the products' parting", "ΔH_kJ_per_mol": 245, "log10_of_the_prefactor_of_exp(−ΔH/RT)_per_s": 21.7}}, "300 °C": {"log10_of_the_rate_per_s": {"ωB97M-V": -0.7, "PBE0-D3(BJ)": -0.4, "r²SCAN-D4": -1.6, "ωB97M(2)": -3.8}, "spread_across_methods_in_powers_of_ten": 3.4, "in_ωB97M-V": {"set_by": "the products' parting", "ΔH_kJ_per_mol": 244, "log10_of_the_prefactor_of_exp(−ΔH/RT)_per_s": 21.5}}, "400 °C": {"log10_of_the_rate_per_s": {"ωB97M-V": 2.5, "PBE0-D3(BJ)": 2.8, "r²SCAN-D4": 1.8, "ωB97M(2)": -0.1}, "spread_across_methods_in_powers_of_ten": 2.9, "in_ωB97M-V": {"set_by": "the products' parting", "ΔH_kJ_per_mol": 243, "log10_of_the_prefactor_of_exp(−ΔH/RT)_per_s": 21.4}}}, "species": [{"species": "Ti(MeCp)(NEt2)3", "name": "tris(diethylamido)(methylcyclopentadienyl)titanium", "formula": "C18H37N3Ti", "spin": "singlet", "starts_relaxed": {"by the learned potential": 72, "by DFT, until clearly higher": 2}, "in_PBE0-D3(BJ)": {"bonds_to_the_centre": [{"ligand": "MeCp", "count": 1, "binds": "by 5 of its 5 possible donor atoms", "distances_Å": {"Ti–C": [2.387, 2.408, 2.413, 2.434, 2.438]}, "sum_of_those_bonds'_orders": 1.01, "ligand's_intrinsic_charge_e": -0.39}, {"ligand": "NEt2", "count": 2, "distances_Å": {"Ti–N": 1.922}, "bond_order": 0.98, "relaxed_force_constant_N_per_m": 271, "ligand's_intrinsic_charge_e": -0.29}, {"ligand": "NEt2", "count": 1, "distances_Å": {"Ti–N": 1.939}, "bond_order": 0.93, "relaxed_force_constant_N_per_m": 262, "ligand's_intrinsic_charge_e": -0.34}], "angles_degrees": {"MeCp–Ti–N": [113, 117, 118], "N–Ti–N": [100, 103, 104]}, "centre's_charge_e": {"intrinsic": 1.3, "Bader": 2.04}, "dipole_moment_D": 0.52, "highest_filled_level_eV": -5.44, "orbital_gap_eV": 4.73, "zero_point_energy_kJ_per_mol": 1393.8, "entropy_at_298_K_J_per_mol_K": 738, "strongest_harmonic_infrared_bands_[cm⁻¹,km/mol]": [[1041, 193], [1396, 145], [2959, 135], [3047, 231], [3122, 202]], "atoms_Å": "Ti 0.000 0.000 0.000; C -0.190 -2.201 -1.021; C 0.255 -2.405 0.305; C 1.539 -3.049 0.709; C -0.775 -1.963 1.159; C -1.837 -1.479 0.370; C -1.474 -1.637 -0.985; H 0.371 -2.442 -1.909; H 1.691 -2.985 1.786; H 1.535 -4.108 0.439; H 2.398 -2.590 0.217; H -0.740 -1.973 2.238; H -2.758 -1.059 0.742; H -2.061 -1.348 -1.843; C -1.101 0.980 3.607; C -0.253 1.628 2.521; N 0.508 0.695 1.718; C 1.531 -0.029 2.448; C 2.517 0.847 3.209; H -0.491 0.440 4.335; H -1.808 0.272 3.170; H -1.669 1.737 4.150; H 0.420 2.361 2.986; H -0.904 2.189 1.852; H 1.089 -0.747 3.155; H 2.098 -0.630 1.730; H 2.044 1.359 4.049; H 2.958 1.606 2.559; H 3.324 0.232 3.611; C 2.745 -1.107 -2.748; C 1.675 -0.060 -2.469; N 1.569 0.350 -1.084; C 2.762 1.010 -0.585; C 3.210 2.227 -1.385; H 3.744 -0.726 -2.532; H 2.726 -1.404 -3.799; H 2.592 -1.999 -2.137; H 0.703 -0.435 -2.797; H 1.871 0.811 -3.110; H 3.607 0.306 -0.523; H 2.555 1.330 0.434; H 3.556 1.964 -2.387; H 4.040 2.719 -0.874; H 2.398 2.948 -1.489; C -3.452 1.869 0.510; C -2.693 1.384 -0.718; N -1.258 1.346 -0.538; C -0.655 2.653 -0.770; C -0.478 2.991 -2.242; H -3.280 1.203 1.358; H -4.526 1.907 0.312; H -3.134 2.871 0.807; H -3.058 0.392 -0.987; H -2.946 2.032 -1.567; H -1.267 3.429 -0.289; H 0.317 2.694 -0.273; H -0.046 3.987 -2.361; H 0.187 2.267 -2.713; H -1.430 2.976 -2.775"}}, {"species": "Ti(MeCp)(NEt2)2", "name": "bis(diethylamido)(methylcyclopentadienyl)titanium", "formula": "C14H27N2Ti", "spin": "doublet", "⟨S²⟩_in_ωB97M-V": 0.754, "starts_relaxed": {"by the learned potential": 60, "by DFT, until clearly higher": 2}, "in_PBE0-D3(BJ)": {"bonds_to_the_centre": [{"ligand": "MeCp", "count": 1, "binds": "by 5 of its 5 possible donor atoms", "distances_Å": {"Ti–C": [2.351, 2.367, 2.372, 2.376, 2.39]}, "sum_of_those_bonds'_orders": 1.04, "ligand's_intrinsic_charge_e": -0.45}, {"ligand": "NEt2", "count": 1, "distances_Å": {"Ti–N": 1.936}, "bond_order": 0.95, "relaxed_force_constant_N_per_m": 282, "ligand's_intrinsic_charge_e": -0.35}, {"ligand": "NEt2", "count": 1, "distances_Å": {"Ti–N": 1.907}, "bond_order": 0.91, "relaxed_force_constant_N_per_m": 291, "ligand's_intrinsic_charge_e": -0.34}], "angles_degrees": {"MeCp–Ti–N": [121, 126], "N–Ti–N": [112]}, "centre's_charge_e": {"intrinsic": 1.14, "Bader": 1.72}, "centre's_intrinsic_spin_population": 1.06, "dipole_moment_D": 1.27, "highest_filled_level_eV": -4.72, "orbital_gap_eV": 4.1, "zero_point_energy_kJ_per_mol": 1020.9, "entropy_at_298_K_J_per_mol_K": 635, "strongest_harmonic_infrared_bands_[cm⁻¹,km/mol]": [[805, 103], [2955, 180], [3042, 105], [3114, 89], [3124, 126]], "atoms_Å": "Ti 0.000 0.000 0.000; C -0.041 1.802 -1.535; C 1.239 1.801 -0.931; C 1.829 2.898 -0.111; C 1.872 0.590 -1.295; C 1.000 -0.128 -2.147; C -0.178 0.623 -2.300; H -0.775 2.590 -1.448; H 2.377 3.600 -0.746; H 2.526 2.514 0.633; H 1.059 3.464 0.415; H 2.865 0.283 -1.001; H 1.197 -1.100 -2.573; H -1.051 0.336 -2.866; C -0.029 -3.577 1.231; C -1.088 -2.499 1.047; N -0.897 -1.709 -0.161; C -1.446 -2.371 -1.326; C -2.935 -2.110 -1.511; H -0.227 -4.174 2.124; H 0.957 -3.117 1.333; H 0.005 -4.254 0.375; H -2.084 -2.963 1.043; H -1.064 -1.842 1.921; H -1.275 -3.455 -1.265; H -0.917 -2.036 -2.221; H -3.114 -1.043 -1.657; H -3.505 -2.426 -0.634; H -3.326 -2.650 -2.377; C 2.664 -0.001 2.441; C 1.368 0.691 2.806; N 0.356 0.466 1.815; C -0.990 0.813 2.206; C -1.229 2.277 2.549; H 2.508 -1.076 2.339; H 3.049 0.370 1.490; H 3.425 0.169 3.205; H 1.560 1.765 2.954; H 1.018 0.314 3.780; H -1.334 0.178 3.039; H -1.678 0.547 1.369; H -0.947 2.921 1.714; H -2.281 2.453 2.781; H -0.642 2.574 3.419"}}, {"species": "NEt2", "name": "diethylaminyl radical", "formula": "C4H10N", "smiles": "CC[N]CC", "spin": "doublet", "⟨S²⟩_in_ωB97M-V": 0.754}], "run_times": ["search over shapes, conformers and spins, with the learned potential OrbMol-v2, 3 runs (15 to 59 atoms): 29 to 1,843 s each on 4 vCPUs (AMD EPYC).", "PBE0-D3(BJ) relaxations and vibrations, in the DFT code (59 atoms): 1,370 s on 32 vCPUs (Intel Xeon).", "single points in four functionals, with PBE0's charges and bond orders, in the DFT code (59 atoms): 592 s on 32 vCPUs (AMD EPYC).", "PBE0-D3(BJ) relaxations and vibrations, in the DFT code (44 atoms): 2,728 s on 16 vCPUs (AMD EPYC).", "single points in four functionals, with PBE0's charges and bond orders, in the DFT code (44 atoms): 852 s on 16 vCPUs (AMD EPYC).", "PBE0-D3(BJ) relaxations and vibrations, in the DFT code (15 atoms): 48 s on 4 vCPUs (AMD EPYC).", "single points in four functionals, with PBE0's charges and bond orders, in the DFT code (15 atoms): 64 s on 4 vCPUs (AMD EPYC).", "PBE0-D3(BJ) single points of the two unrelaxed fragments, in the DFT code (44 atoms): 69 s on 16 vCPUs (AMD EPYC)."]}